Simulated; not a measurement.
{"formula": "Ni2RhTe2", "space_group": "P2_1/m", "property": "band gap", "method": {"name": "HSE06, without phonons or spin–orbit coupling", "program": "dft", "known_error": "In our tests HSE06 left no gap in two magnets that are measured to have one of about 1 eV or more."}, "notes": ["The calculation keeps the crystal's symmetry, so it could miss a gap that needs orbitals or charges to order, or atoms to pair.", "Spin–orbit coupling, which is left out, can open a gap in a partly filled 4d or 5d shell.", "An atomic sphere holds only a third to three quarters of a 4d or 5d ion's spin.", "The remaining notes are on the crystal's structure and ground state.", "r²SCAN can give a metal moments that are too large, or that the real one lacks, and can choose the wrong order."], "caution": "Some of these results are doubtful; see the notes after them.", "structure": {"cell": {"a": 6.178, "b": 3.816, "c": 7.803, "beta": 91.11}, "sites": [["Ni", "2e", 0.0032, 0.25, 0.3834], ["Ni", "2e", 0.2914, 0.25, 0.62], ["Rh", "2e", 0.9843, 0.25, 0.8658], ["Te", "2e", 0.7064, 0.25, 0.6126], ["Te", "2e", 0.7291, 0.25, 0.1304]], "relaxed_in": "r²SCAN", "starting_structure": "a calculated one from the Open Quantum Materials Database"}, "values": {"band_gap_eV": 0.0, "sizes_of_the_largest_moments_within_atomic_spheres_μB": {"Ni": 0.74, "Rh": 0.27}}, "ground_state": {"method": "r²SCAN", "program": "dft", "energy_above_hull_meV_per_atom": 110, "band_gap_eV": 0.0, "band_gap_with_spin_orbit_eV": 0.0, "magnetic_order": "antiferromagnetic", "kind_of_order_is_decided_in_this_method": false}, "notes_on_the_results": {"notes": ["HSE06's run for the gap ends with other moments than the ground state's: the moment on one Ni goes from 0.07 to 0.70 μB.", "The remaining notes are on the crystal's structure and ground state.", "The magnetic order is undecided, since the lowest states are too close to rank with confidence."]}, "run_times": {"this_property": ["HSE06 single point with band energies, 2 runs (20 atoms, 48 k-points, bands at 12 k-points, spin-polarised): 3.5 to 3.8 min each on 32 vCPUs (Intel Xeon).", "PBEsol+U single point, 2 runs (20 atoms, 8 k-points, spin-polarised): 18 to 23 s each on 4 vCPUs (Intel Xeon).", "PBEsol+U search for the lowest filling of the orbitals (20 atoms, 8 k-points, spin-polarised, light settings): 5.1 min on 4 vCPUs (Intel Xeon).", "Together these used 4.3 vCPU-hours."]}}